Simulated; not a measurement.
{"material": "TaCo₂Ga on AlN(000-1)", "family": "contacts to nitride semiconductors", "design": {"semiconductor": "AlN", "face": "(000-1)", "contact": "TaCo2Ga"}, "name": "TaCo₂Ga on AlN(000-1)", "semiconductor": "AlN", "semiconductor_face": "(000-1)", "contact": "TaCo2Ga", "contact_structure": "relaxed from COD 1524886", "contact_space_group": "Fm-3m", "spin": "parallel moments", "terminating_element": null, "segregated_element": null, "method": "Periodic cells of alternating semiconductor and contact, each with two interfaces and its own orientation of the contact, which takes the strain. The learned potential PET-MAD chose each cell's endings and arrangement. Our DFT code then relaxed all but the semiconductor's middle in r²SCAN (PAW, 480 eV). A barrier joins r²SCAN's Fermi level to the bulk's HSE06 band edges through the electrostatic potential in that middle, with spin–orbit coupling in the valence edge. It is the named face's, and the interface energy is the mean of that face's and the opposite one's. The interface energy is against the bulk semiconductor and the strained contact, whose strain energy is the learned potential's, at the chemical potentials given, which are in the middle of any range that is left free, and against the pure element for any added atoms. That with no reservoir has each cell at the potentials that favour it least, of those that the two crystals allow. A relaxation has settled once its forces are under 0.12 eV/Å and the next step promises under 0.03 eV, or once they are under 0.35 eV/Å and two steps have gained under 0.03 eV.", "check_against_measurements": {"summary": "This method failed its comparison with measurements on such contacts. Against published electron barriers of 13 contacts on GaN and AlN, it was 1.16 eV off (root mean square), though studies of n-type and p-type layers differ by more than that among themselves. Within one study, the difference between two contacts was 1.00 eV off, which is worse than the 0.42 eV of predicting none. AlGaN₂, BN, most compounds and interface energies are unchecked. That comparison came before the search was made to favour stoichiometric faces, and a rerun of most of its cases was still worse than predicting none. The calculated gaps of GaN and AlN are 3.15 and 5.61 eV, against a measured 3.43 (Liu et al., MRS Proceedings) and 6.02 (Physical Review B 82, 075208, 2010). So these values are this method's, and aren't known to be a real contact's.", "properties": {}}, "notes": ["with one cell, the barrier is that of the arrangement found, and another search could give a different one", "on this polar face the barrier is rough, as the potential's slope in the semiconductor's middle is followed in a straight line to the face", "every interface is clean and at 0 K; the search lets the outer 3 to 4 Å of each crystal mix, which for a reactive metal can take up most or all of the contact, as that may be only 11 Å thick", "the search is short and can miss the lowest arrangement, and the barriers have no image lowering or band bending", "the k-mesh is shifted to leave out the zone's centre, so states at a band's very edge aren't sampled; a negative barrier means that the Fermi level lies in the band, and its size is rough", "VASP supplied the band edges' small steps from the k-mesh to the true extrema, and the spin–orbit shift", "in choosing the cells, any more or less N than a stoichiometric face has was priced at whichever end of the semiconductor's range of chemical potentials favours it least", "the learned potential has no spin; in r²SCAN the moments were set parallel and no other order was tried, though the real crystal may be antiferromagnetic or nonmagnetic", "the search could add or remove outer atoms, so the element that meets the contact needn't be the one that usually ends this face"], "caution": "Some of these results are doubtful; see the notes after them.", "electron_barrier_eV": 2.57, "hole_barrier_eV": 3.04, "hse06_band_gap_eV": 5.61, "interface_energy_J_per_m2": 2.79, "interface_energy_with_no_reservoir_J_per_m2": 2.89, "values_are": "means over the cells", "cells_without_a_result": 0, "barrier_standard_error_eV": 0.27, "barrier_standard_error_is": "from the 0.27 eV by which such a contact's cells usually scatter", "chemical_potentials_against_the_elements_eV": {"Al": -1.63, "N": -1.63, "Ta": -0.51, "Co": -0.26, "Ga": -0.51}, "cells": [{"contact_face": "(111)", "contact_strains_percent": [-1.7, -1.7], "area_angstrom2": 58.5, "formula": "Al63Co29Ga16N63Ta16", "electron_barrier_eV": 2.57, "hole_barrier_eV": 3.04, "interface_energy_J_per_m2": 2.79, "rough_electron_barrier_at_the_opposite_face_eV": 2.64, "k_mesh": [4, 4, 1], "largest_force_eV_per_angstrom": 0.372, "relaxation_settled": false, "thickest_mixed_layer_angstrom": 0.0, "contact_atoms": 61, "contact_atoms_over_3.6_angstrom_from_the_semiconductors": 44, "structure_from_the_learned_potential": {"lattice_angstrom": [[6.212, 5.38, 0.0], [-7.765, 2.69, 0.0], [-2.426, -1.588, 36.59]], "species": ["Ta", "Ta", "Ta", "Ta", "Co", "Co", "Co", "Ga", "Ga", "Ga", "Ga", "Co", "Co", "Al", "Al", "Al", "Al", "Al", "Al", "Al", "N", "N", "N", "N", "N", "N", "N", "Al", "Al", "Al", "Al", "Al", "Al", "Al", "N", "N", "N", "N", "N", "N", "N", "Al", "Al", "Al", "Al", "Al", "Al", "Al", "N", "N", "N", "N", "N", "N", "N", "Al", "Al", "Al", "Al", "Al", "Al", "Al", "N", "N", "N", "N", "N", "N", "N", "Al", "Al", "Al", "Al", "Al", "Al", "Al", "N", "N", "N", "N", "N", "N", "N", "Al", "Al", "Al", "Al", "Al", "Al", "Al", "N", "N", "N", "N", "N", "N", "N", "Al", "Al", "Al", "Al", "Al", "Al", "Al", "N", "N", "N", "N", "N", "N", "N", "Al", "Al", "Al", "Al", "Al", "Al", "Al", "N", "N", "N", "N", "N", "N", "N", "Al", "Al", "Al", "Al", "Al", "Al", "Al", "N", "N", "N", "N", "N", "N", "N", "Ta", "Ta", "Ta", "Ta", "Co", "Co", "Co", "Co", "Ga", "Ga", "Ga", "Ga", "Co", "Co", "Co", "Co", "Ta", "Ta", "Ta", "Ta", "Co", "Co", "Co", "Co", "Ga", "Ga", "Ga", "Ga", "Co", "Co", "Co", "Co", "Ta", "Ta", "Ta", "Ta", "Co", "Co", "Co", "Co", "Ga", "Ga", "Ga", "Ga", "Co", "Co", "Co", "Co"], "cartesian_positions_angstrom": [[-6.207, 3.588, -14.315], [-2.263, 2.369, -13.966], [0.638, 4.919, -14.012], [-3.014, 6.174, -13.975], [-0.748, 0.436, -13.481], [2.308, 3.137, -13.485], [-4.646, 1.822, -13.478], [3.102, 5.38, -12.684], [0.057, 2.644, -12.582], [-0.734, 6.793, -12.589], [-3.951, 4.032, -12.558], [-1.547, 4.49, -12.567], [-6.209, 3.592, -11.891], [-1.538, 2.763, -10.313], [-3.047, 5.328, -10.304], [-0.072, 5.355, -10.315], [-0.033, 0.018, -10.224], [1.589, 2.71, -10.222], [-4.657, 2.65, -10.22], [3.107, 5.379, -10.153], [3.158, 3.562, -9.692], [1.507, 6.242, -9.696], [-1.556, 0.952, -9.696], [-6.212, 3.586, -9.677], [-1.578, 6.296, -9.642], [0.031, 3.598, -9.646], [-3.109, 3.551, -9.639], [3.126, 3.573, -7.749], [-1.551, 0.921, -7.751], [1.531, 6.265, -7.751], [-6.212, 3.586, -7.732], [0.004, 3.593, -7.729], [-1.56, 6.276, -7.728], [-3.102, 3.579, -7.726], [3.106, 5.38, -7.213], [-4.664, 2.68, -7.185], [1.564, 2.69, -7.186], [-0.005, 0.009, -7.185], [-3.103, 5.371, -7.165], [-1.546, 2.695, -7.165], [-0.008, 5.38, -7.166], [-4.659, 2.686, -5.262], [-3.105, 5.378, -5.255], [-1.551, 2.69, -5.255], [0.0, 5.38, -5.256], [-0.002, 0.002, -5.262], [1.557, 2.69, -5.262], [3.107, 5.38, -5.276], [-6.212, 3.586, -4.692], [3.106, 3.59, -4.692], [-3.108, 3.584, -4.687], [-1.553, 6.278, -4.687], [-1.556, 0.894, -4.691], [0.003, 3.584, -4.687], [1.556, 6.273, -4.691], [-6.212, 3.586, -2.781], [3.106, 3.586, -2.781], [-3.106, 3.586, -2.781], [-1.553, 6.276, -2.781], [-1.553, 0.897, -2.781], [0.0, 3.586, -2.781], [1.553, 6.276, -2.781], [-4.659, 2.69, -2.193], [-3.106, 5.38, -2.193], [-1.553, 2.69, -2.193], [0.0, 5.38, -2.193], [0.0, 0.0, -2.193], [1.553, 2.69, -2.193], [3.106, 5.38, -2.193], [-4.659, 2.69, -0.294], [-3.106, 5.38, -0.294], [-1.553, 2.69, -0.294], [0.0, 5.38, -0.294], [0.0, 0.0, -0.294], [1.553, 2.69, -0.294], [3.106, 5.38, -0.294], [-6.212, 3.586, 0.294], [3.106, 3.586, 0.294], [-3.106, 3.586, 0.294], [-1.553, 6.276, 0.294], [-1.553, 0.897, 0.294], [0.0, 3.586, 0.294], [1.553, 6.276, 0.294], [-6.212, 3.586, 2.193], [3.106, 3.586, 2.193], [-3.106, 3.586, 2.193], [-1.553, 6.276, 2.193], [-1.553, 0.897, 2.193], [0.0, 3.586, 2.193], [1.553, 6.276, 2.193], [-4.659, 2.69, 2.781], [-3.106, 5.38, 2.781], [-1.553, 2.69, 2.781], [0.0, 5.38, 2.781], [0.0, 0.0, 2.781], [1.553, 2.69, 2.781], [3.106, 5.38, 2.781], [-4.651, 2.684, 4.672], [-3.108, 5.38, 4.669], [-1.555, 2.691, 4.674], [0.003, 5.385, 4.672], [0.005, -0.003, 4.674], [1.558, 2.695, 4.666], [3.096, 5.378, 4.669], [-6.196, 3.593, 5.267], [3.108, 3.589, 5.295], [-3.111, 3.592, 5.287], [-1.556, 6.266, 5.285], [-1.563, 0.885, 5.257], [0.004, 3.593, 5.27], [1.552, 6.275, 5.319], [-1.568, 0.864, 7.125], [-6.167, 3.606, 7.139], [-0.009, 3.606, 7.143], [-1.563, 6.263, 7.17], [-3.116, 3.594, 7.174], [3.11, 3.594, 7.182], [1.548, 6.273, 7.228], [-7.728, 2.708, 7.673], [-1.553, 2.656, 7.686], [1.539, 2.716, 7.778], [-0.025, 5.38, 7.834], [-4.644, 2.696, 7.841], [-3.122, 5.381, 7.838], [3.106, 5.362, 7.853], [-7.643, 2.756, 9.49], [-1.556, 2.569, 9.51], [1.455, 2.782, 9.631], [-0.115, 5.393, 9.742], [-4.567, 2.719, 9.756], [-3.108, 5.363, 9.757], [3.125, 5.314, 9.776], [-1.452, 0.801, 10.232], [-6.144, 3.675, 10.268], [-0.149, 3.564, 10.292], [1.519, 6.259, 10.303], [-1.624, 6.434, 10.27], [-2.94, 3.552, 10.305], [3.031, 3.499, 10.48], [5.38, 4.956, 11.958], [-1.427, 3.418, 12.08], [-5.603, 4.497, 12.139], [1.494, 6.065, 12.317], [3.17, 4.246, 12.533], [-0.822, 5.527, 13.159], [-4.054, 2.904, 13.23], [-0.064, 1.607, 13.212], [-3.213, 5.134, 13.664], [-2.438, 1.156, 13.746], [0.793, 3.802, 13.787], [-6.35, 2.416, 13.882], [5.271, 4.673, 14.481], [-1.639, 3.365, 14.712], [2.222, 1.943, 14.79], [1.399, 6.114, 14.925], [3.001, 4.255, 15.36], [-0.914, 5.612, 15.586], [-0.113, 1.526, 15.618], [-3.969, 2.919, 15.666], [-6.283, 2.459, 16.556], [-2.458, 1.055, 16.348], [-3.258, 5.202, 16.307], [0.706, 3.813, 16.388], [5.332, 4.691, 17.188], [1.437, 6.033, 17.372], [2.218, 2.007, 17.327], [-1.658, 3.348, 17.294], [3.029, 4.245, 17.896], [-0.904, 5.589, 18.152], [-0.107, 1.536, 18.164], [-4.015, 2.884, 18.27], [0.722, 3.803, 19.001], [-3.255, 5.139, 18.931], [-2.465, 1.079, 18.948], [-6.318, 2.441, 19.059], [5.303, 4.674, 19.695], [1.456, 6.073, 20.056], [2.241, 1.957, 20.04], [-1.677, 3.341, 19.886], [2.989, 4.234, 20.643], [-0.869, 5.553, 20.683], [-0.104, 1.582, 20.683], [-3.961, 2.901, 20.807], [0.7, 3.798, 21.546], [-3.198, 5.166, 21.42], [-2.407, 1.083, 21.432], [-6.311, 2.445, 21.518]]}, "structure_relaxed_in_r2scan": {"lattice_angstrom": [[6.212, 5.38, 0.0], [-7.765, 2.69, 0.0], [-2.409, -1.53, 36.596]], "species": ["Ta", "Ta", "Ta", "Ta", "Co", "Co", "Co", "Ga", "Ga", "Ga", "Ga", "Co", "Co", "Al", "Al", "Al", "Al", "Al", "Al", "Al", "N", "N", "N", "N", "N", "N", "N", "Al", "Al", "Al", "Al", "Al", "Al", "Al", "N", "N", "N", "N", "N", "N", "N", "Al", "Al", "Al", "Al", "Al", "Al", "Al", "N", "N", "N", "N", "N", "N", "N", "Al", "Al", "Al", "Al", "Al", "Al", "Al", "N", "N", "N", "N", "N", "N", "N", "Al", "Al", "Al", "Al", "Al", "Al", "Al", "N", "N", "N", "N", "N", "N", "N", "Al", "Al", "Al", "Al", "Al", "Al", "Al", "N", "N", "N", "N", "N", "N", "N", "Al", "Al", "Al", "Al", "Al", "Al", "Al", "N", "N", "N", "N", "N", "N", "N", "Al", "Al", "Al", "Al", "Al", "Al", "Al", "N", "N", "N", "N", "N", "N", "N", "Al", "Al", "Al", "Al", "Al", "Al", "Al", "N", "N", "N", "N", "N", "N", "N", "Ta", "Ta", "Ta", "Ta", "Co", "Co", "Co", "Co", "Ga", "Ga", "Ga", "Ga", "Co", "Co", "Co", "Co", "Ta", "Ta", "Ta", "Ta", "Co", "Co", "Co", "Co", "Ga", "Ga", "Ga", "Ga", "Co", "Co", "Co", "Co", "Ta", "Ta", "Ta", "Ta", "Co", "Co", "Co", "Co", "Ga", "Ga", "Ga", "Ga", "Co", "Co", "Co", "Co"], "cartesian_positions_angstrom": [[-6.198, 3.582, -14.213], [-2.282, 2.299, -13.975], [0.721, 4.923, -13.963], [-3.056, 6.212, -13.973], [-0.749, 0.418, -13.364], [2.314, 3.14, -13.327], [-4.626, 1.808, -13.329], [3.127, 5.377, -12.632], [0.053, 2.609, -12.544], [-0.726, 6.797, -12.542], [-3.956, 4.027, -12.539], [-1.539, 4.476, -12.734], [-6.21, 3.582, -11.824], [-1.532, 2.745, -10.348], [-3.072, 5.333, -10.348], [-0.055, 5.369, -10.349], [-0.034, 0.018, -10.256], [1.588, 2.714, -10.26], [-4.657, 2.651, -10.257], [3.101, 5.379, -10.179], [3.149, 3.57, -9.668], [1.517, 6.251, -9.666], [-1.562, 0.94, -9.673], [-6.212, 3.589, -9.645], [-1.588, 6.286, -9.66], [0.027, 3.609, -9.656], [-3.097, 3.549, -9.653], [3.125, 3.569, -7.765], [-1.548, 0.922, -7.767], [1.528, 6.268, -7.764], [-6.212, 3.587, -7.759], [0.003, 3.592, -7.761], [-1.559, 6.276, -7.763], [-3.103, 3.581, -7.758], [3.106, 5.379, -7.191], [-4.662, 2.684, -7.165], [1.559, 2.692, -7.164], [-0.005, 0.004, -7.166], [-3.099, 5.371, -7.152], [-1.549, 2.699, -7.153], [-0.012, 5.378, -7.152], [-4.658, 2.687, -5.268], [-3.106, 5.376, -5.262], [-1.551, 2.691, -5.262], [-0.003, 5.381, -5.262], [-0.003, 0.001, -5.268], [1.555, 2.692, -5.267], [3.106, 5.38, -5.281], [-6.212, 3.586, -4.683], [3.107, 3.59, -4.682], [-3.106, 3.584, -4.677], [-1.556, 6.278, -4.677], [-1.556, 0.896, -4.682], [0.002, 3.588, -4.677], [1.555, 6.274, -4.682], [-6.212, 3.586, -2.781], [3.106, 3.586, -2.781], [-3.106, 3.586, -2.781], [-1.553, 6.276, -2.781], [-1.553, 0.897, -2.781], [0.0, 3.586, -2.781], [1.553, 6.276, -2.781], [-4.659, 2.69, -2.193], [-3.106, 5.38, -2.193], [-1.553, 2.69, -2.193], [0.0, 5.38, -2.193], [0.0, 0.0, -2.193], [1.553, 2.69, -2.193], [3.106, 5.38, -2.193], [-4.659, 2.69, -0.294], [-3.106, 5.38, -0.294], [-1.553, 2.69, -0.294], [0.0, 5.38, -0.294], [0.0, 0.0, -0.294], [1.553, 2.69, -0.294], [3.106, 5.38, -0.294], [-6.212, 3.586, 0.294], [3.106, 3.586, 0.294], [-3.106, 3.586, 0.294], [-1.553, 6.276, 0.294], [-1.553, 0.897, 0.294], [0.0, 3.586, 0.294], [1.553, 6.276, 0.294], [-6.212, 3.586, 2.193], [3.106, 3.586, 2.193], [-3.106, 3.586, 2.193], [-1.553, 6.276, 2.193], [-1.553, 0.897, 2.193], [0.0, 3.586, 2.193], [1.553, 6.276, 2.193], [-4.659, 2.69, 2.781], [-3.106, 5.38, 2.781], [-1.553, 2.69, 2.781], [0.0, 5.38, 2.781], [0.0, 0.0, 2.781], [1.553, 2.69, 2.781], [3.106, 5.38, 2.781], [-4.656, 2.685, 4.683], [-3.108, 5.378, 4.679], [-1.561, 2.686, 4.685], [-0.001, 5.384, 4.684], [0.005, -0.005, 4.686], [1.554, 2.695, 4.677], [3.094, 5.376, 4.676], [-6.2, 3.595, 5.26], [3.108, 3.587, 5.272], [-3.112, 3.59, 5.276], [-1.559, 6.268, 5.275], [-1.562, 0.881, 5.247], [-0.004, 3.589, 5.256], [1.551, 6.274, 5.298], [-1.565, 0.859, 7.135], [-6.174, 3.603, 7.155], [-0.021, 3.603, 7.15], [-1.56, 6.271, 7.183], [-3.118, 3.589, 7.182], [3.103, 3.591, 7.17], [1.543, 6.265, 7.226], [-7.732, 2.712, 7.668], [-1.56, 2.647, 7.666], [1.533, 2.722, 7.733], [-0.026, 5.375, 7.798], [-4.648, 2.685, 7.794], [-3.127, 5.386, 7.778], [3.106, 5.356, 7.812], [-7.66, 2.751, 9.524], [-1.568, 2.559, 9.521], [1.447, 2.78, 9.606], [-0.121, 5.39, 9.74], [-4.578, 2.728, 9.737], [-3.1, 5.367, 9.724], [3.13, 5.288, 9.75], [-1.48, 0.782, 10.222], [-6.14, 3.691, 10.214], [-0.156, 3.563, 10.236], [1.535, 6.254, 10.243], [-1.625, 6.423, 10.221], [-2.959, 3.56, 10.241], [3.035, 3.478, 10.417], [5.352, 4.934, 12.032], [-1.433, 3.486, 12.068], [-5.534, 4.567, 12.084], [1.497, 6.171, 12.257], [3.119, 4.335, 12.899], [-0.785, 5.604, 13.129], [-3.984, 2.98, 13.126], [-0.033, 1.626, 13.149], [-3.14, 5.213, 13.703], [-2.383, 1.208, 13.78], [0.792, 3.853, 13.788], [-6.306, 2.482, 13.832], [5.371, 4.75, 14.662], [-1.605, 3.415, 14.659], [2.281, 2.053, 14.663], [1.491, 6.102, 14.806], [3.059, 4.293, 15.524], [-0.842, 5.635, 15.586], [-0.054, 1.622, 15.59], [-3.934, 2.971, 15.578], [-6.263, 2.505, 16.437], [-2.398, 1.154, 16.428], [-3.174, 5.204, 16.444], [0.73, 3.858, 16.455], [5.37, 4.747, 17.28], [1.497, 6.086, 17.337], [2.271, 2.062, 17.309], [-1.613, 3.401, 17.31], [3.056, 4.293, 18.146], [-0.838, 5.648, 18.164], [-0.054, 1.602, 18.15], [-3.941, 2.956, 18.148], [0.708, 3.843, 19.039], [-3.165, 5.184, 19.031], [-2.388, 1.167, 19.026], [-6.266, 2.506, 19.024], [5.375, 4.743, 19.83], [1.495, 6.1, 19.935], [2.274, 2.042, 19.942], [-1.634, 3.395, 19.988], [3.013, 4.287, 20.742], [-0.817, 5.618, 20.76], [-0.054, 1.63, 20.758], [-3.95, 2.946, 20.787], [0.714, 3.841, 21.595], [-3.171, 5.195, 21.552], [-2.391, 1.148, 21.546], [-6.28, 2.498, 21.546]]}}], "notes_on_the_results": {"notes": ["the relaxation of cell 1 stopped before it had settled, so those values aren't a fully relaxed interface's", "the search could add or remove atoms at the chemical potentials given, as if from a reservoir, and the interface energy includes what that gained; had the two crystals been their only source, with pure elements left over, the same cells would give 2.89 J/m², or less if those elements reacted in turn"]}, "run_times": ["structure search with the learned potential PET-MAD (187 atoms): 614 s on 16 vCPUs (AMD EPYC).", "r²SCAN relaxation in our DFT code (187 atoms): 5,188 s on 16 vCPUs (Intel Xeon).", "r²SCAN single point in our DFT code (187 atoms): 5,271 s on 16 vCPUs (Intel Xeon)."]}